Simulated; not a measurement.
{"formula": "Mg5SeS4", "space_group": "I4/mmm", "property": "orbital make-up of the electronic states", "method": {"name": "r²SCAN, with Löwdin's projections of the states", "program": "our DFT code", "known_error": "In our tests on 61 crystals, our DFT code and VASP agreed within 0.05 eV on a centre and 1 point on a share nine times in ten, but another choice of orbitals often changes a share by 10 to 60% of itself, and typically moves a centre by 0.1 eV, or by 0.3 for an early metal's d and 0.7 for a metal's p."}, "notes": ["Our DFT code projects the states on free atoms' orbitals, made orthogonal by Löwdin's method, and our own script averages over energy, so counts and shares are approximate.", "A shell's centre is the mean energy of the middle 80% of its filled states, over all its element's atoms, and its marks are the means around their 10% and 90% points. Its count includes its share of the bonds, so a formally empty shell has one too.", "Energies are from the valence-band top, and states are counted down to −17 eV. A shell may have gaps between its marks, so its centre is a mean and needn't be a level. Weight in a distant band can pull a mark far out, and the centre too.", "The shares of the highest filled and the lowest empty state are means over any states that are degenerate with them. Those within 0.3 eV can differ, since a flatter band nearby can outweigh that state.", "These states are calculated without spin–orbit coupling, which would split Se 4p.", "The remaining notes are on the crystal's structure and ground state.", "The gap in r²SCAN is typically 20 to 30% too narrow, by our tests."], "caution": "Some of these results are doubtful; see the notes after them.", "structure": {"cell": {"a": 3.722, "c": 26.273}, "sites": [["Mg", "2a", 0, 0, 0], ["Mg", "4e", 0, 0, 0.2003], ["Mg", "4e", 0, 0, 0.3964], ["Se", "2b", 0, 0, 0.5], ["S", "4e", 0, 0, 0.1018], ["S", "4e", 0, 0, 0.2989]], "relaxed_in": "r²SCAN", "starting_structure": "a calculated one from the Alexandria database"}, "values": {"filled_shells": {"Se 4p": {"electrons_per_atom": 5.5, "centre_eV": -1.98, "lower_mark_eV": -4.1, "upper_mark_eV": -0.4}, "S 3p": {"electrons_per_atom": 5.5, "centre_eV": -2.11, "lower_mark_eV": -4.0, "upper_mark_eV": -0.7}}, "shares_within_0.3_eV_of_the_valence_band_top_percent": {"S 3p": 59, "Se 4p": 39, "the rest": 2}, "shares_within_0.3_eV_of_the_conduction_band_bottom_percent": {"S 3p": 2, "Se 4p": 1, "the rest": 98}, "shares_of_the_highest_filled_state_percent": {"S 3p": 64, "Se 4p": 35, "the rest": 1}, "shares_of_the_lowest_empty_state_percent": {"the rest": 100}}, "ground_state": {"method": "r²SCAN", "program": "our DFT code", "energy_above_hull_meV_per_atom": 13, "magnetic_order": "none"}, "notes_on_the_results": {"notes": ["The rest of the states lies in shells that aren't named, such as most elements' outer s, or in no orbital, as between the atoms. At the conduction-band bottom it is so large that the named shells are a poor description. Most metals' empty p shells aren't projected on, so their neighbours' counts and shares take in part of that weight."]}, "run_times": {"this_property": ["Our DFT code, r²SCAN single point with density of states (10 atoms, 7×7×7 k-mesh, 15×15×15 k-mesh for the density of states): 16 s on 16 vCPUs (AMD EPYC)."]}}